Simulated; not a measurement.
{"material": "amorphous SiO₂/largely crystalline HfO₂ with an oxide layer of 50% Dy and 50% Lu", "family": "dipole layers between amorphous silica and largely crystalline hafnia", "design": {"dopant": "Lu", "codopant": "Dy", "share": 50}, "added_cations_1e14_per_cm2": {"Dy": 3.63, "Lu": 3.63}, "method": "Learned potentials made this structure. NEP89 quenched the two films, and PET-MAD relaxed them, and then, with every mass set to 25 u, melted the middle of the stack at 5000 K, held it at 3200 K for 4.5 ps, cooled it to 1400 K in 9 ps and then to 100 K, and relaxed it. r²SCAN in our DFT code at 500 eV (PAW, Γ point, dipole correction) then relaxed it for up to 12 steps, towards 0.12 eV/Å. Atoms tagged 0 stayed where the potentials put them, and those tagged 2 moved as one body. The undoped stacks' and crystalline oxides' values were calculated beforehand in our DFT code, with the same PAW files. A threshold shift is the vacuum step of a blank, which is the same stack with a layer of HfO₂, less this stack's. The learned potential is poor for open 4f shells, so it melted Y in place of Dy, and only the DFT relaxation tells the two apart. There Dy is trivalent, with its 4f electrons held in the core, so their levels are left out of the gap.", "check_against_measurements": "This method missed its check: for six elements, differences between mean shifts were 0.32 V off, where 0.25 was allowed and predicting no change gives 0.44. That supports a large change's direction, and not its size. The other quantities are unchecked. Measured with Dy alone, in other stacks: about −0.25 V from a 1 nm cap, of which an unknown share reached the interface (Van Elshocht et al., Journal of Vacuum Science and Technology B 27, 209, 2009). No measured shift was compared for Lu.", "limits": "There is no silicon channel, gate metal or fixed charge, and the layer was put at the interface by hand. The potentials have no explicit long-range electrostatics. PET-MAD's energies favour large dipoles more than r²SCAN's do, so it probably exaggerates differences between layers. The slab's free faces can set its gap. The melt's height is fixed by an assumed volume for each oxide, which the added thickness mostly repeats.", "note": "This is one small glass. Its step scatters from glass to glass by 0.6 to 1.2 V, depending on the layer, so only the mean of many is a prediction. A state's shares are as our DFT code divides it among the atoms, and another division would give other shares.", "caution": "Some of these results are doubtful; see the notes after them.", "zero_of_the_shifts": "The blank only adds HfO₂ to HfO₂, which should shift nothing, yet its vacuum step lies 0.26 ± 0.05 V from that of the stack with no layer, for an unknown cause. So the zero of these shifts is unsure by about that much, and those from the blank were mostly more negative than the measured ones.", "threshold_shift_of_all_cells_V": {"mean": -0.386, "standard_error": 0.072, "cells": 128, "mean_from_the_stack_with_no_layer": -0.121}, "r2SCAN": {"vacuum_step_hafnia_less_silica_eV": -0.072, "slab_gap_eV": 3.872, "highest_filled_state_shares": {"O": 0.94, "Si": 0.0, "Hf": 0.03, "Lu": 0.02, "Dy": 0.01}, "lowest_empty_state_shares": {"O": 0.67, "Si": 0.22, "Hf": 0.0, "Lu": 0.04, "Dy": 0.07}, "threshold_shift_V": -1.217, "largest_force_left_eV_per_angstrom": 0.115, "dopants": {"Dy": {"effective_coordination_number": 5.02, "oxygen_bond_angstrom": 2.261, "share_of_its_oxygens_on_Si": 0.47, "share_of_its_oxygens_on_Hf": 0.53}, "Lu": {"effective_coordination_number": 5.21, "oxygen_bond_angstrom": 2.25, "share_of_its_oxygens_on_Si": 0.67, "share_of_its_oxygens_on_Hf": 0.33}}, "Si_O_Si_bridges": 40, "oxygens_on_one_Si": 16, "O_O_bonds": 0}, "structure_from_the_learned_potentials": {"cell_angstrom": [10.5, 10.5, 29.0], "elements": "O O O Si O Si Si Si Si O O O Si O O Si O O Si O Si O O Si O Si O Si O Si O O O O O Si O O Si O Si O O O O O O Si O O O O O O O Si O Si Si Si Si O Si O O O O O Si O O O O Hf O Hf Hf O O O O O O O O O Hf Hf O O O Hf O Hf O O O O Hf O Hf O O O Hf O Hf Hf O O O O Hf Hf Hf O Hf Hf O Hf O O O Hf Hf Hf O O O Hf O Hf O O O O O O O O Hf O O O O Lu O O Dy Lu O Dy O Lu O O O Dy Lu Dy O O O O", "tags": "10100111100101111100001100001000111111010101001000010001111010110101010022122122122221112121112222212211211121221221111211112212122111212111122211111111111111111111", "positions_angstrom": [[2.162, 4.593, 10.31], [8.64, 5.703, 7.481], [2.262, 9.81, 9.18], [5.654, 4.928, 6.671], [6.681, 10.021, 8.78], [6.04, 1.032, 9.132], [7.552, 3.932, 12.883], [1.306, 6.049, 10.07], [1.45, 3.466, 9.305], [6.353, 4.644, 8.117], [8.553, 8.902, 7.362], [7.817, 2.908, 14.148], [1.719, 0.686, 8.462], [6.248, 3.241, 12.229], [6.74, 3.079, 18.099], [7.718, 0.186, 11.14], [4.555, 8.31, 9.819], [7.272, 1.472, 10.182], [2.967, 1.622, 5.892], [2.766, 3.223, 5.581], [8.082, 9.222, 8.86], [2.188, 3.916, 7.95], [7.377, 6.665, 18.479], [9.519, 4.546, 10.713], [8.873, 7.211, 5.333], [7.969, 4.474, 8.327], [9.904, 9.843, 5.321], [2.728, 4.519, 6.535], [8.996, 3.957, 12.114], [0.227, 0.651, 5.862], [0.451, 7.987, 6.703], [4.494, 1.259, 5.399], [4.731, 1.425, 9.982], [8.866, 9.932, 10.118], [8.153, 4.734, 9.888], [3.001, 8.34, 9.314], [1.656, 1.88, 9.6], [6.002, 7.194, 11.842], [8.563, 2.838, 5.94], [8.264, 1.419, 16.134], [8.208, 5.837, 5.91], [6.401, 9.673, 11.285], [2.876, 1.287, 7.487], [3.049, 5.043, 16.327], [8.455, 3.114, 7.553], [5.592, 3.574, 5.805], [10.456, 5.861, 10.964], [9.53, 8.482, 6.149], [0.432, 0.506, 7.478], [6.58, 5.996, 5.862], [1.726, 0.815, 5.2], [2.161, 7.376, 10.375], [4.114, 5.325, 6.796], [0.811, 6.047, 8.489], [7.326, 1.817, 5.524], [1.482, 8.066, 15.097], [1.419, 3.527, 17.856], [9.121, 2.359, 15.076], [6.057, 8.248, 10.572], [1.43, 6.865, 7.237], [3.43, 3.208, 14.114], [1.761, 5.754, 6.086], [6.585, 6.985, 13.366], [10.378, 3.612, 9.68], [8.563, 4.352, 5.254], [0.27, 9.184, 15.052], [5.712, 1.647, 7.638], [7.328, 7.866, 9.576], [5.797, 2.002, 6.067], [2.498, 8.863, 14.026], [2.737, 7.598, 7.867], [9.898, 2.016, 5.558], [8.25, 3.049, 21.986], [9.724, 10.048, 23.371], [1.656, 9.882, 18.175], [9.725, 3.048, 23.371], [1.886, 8.298, 22.268], [4.375, 8.196, 19.828], [0.519, 4.796, 23.738], [2.999, 6.548, 21.983], [1.986, 3.076, 14.866], [5.72, 6.55, 21.789], [8.578, 1.299, 23.799], [3.327, 4.798, 23.797], [8.248, 6.551, 21.987], [6.917, 4.731, 20.086], [8.14, 4.699, 18.303], [2.895, 8.246, 18.38], [0.519, 8.299, 23.742], [9.274, 2.799, 18.508], [5.719, 10.048, 21.79], [5.43, 9.992, 19.621], [9.745, 8.112, 19.461], [0.323, 6.436, 19.62], [0.473, 3.047, 21.783], [5.768, 1.298, 23.746], [3.002, 3.048, 21.983], [8.579, 8.3, 23.8], [4.473, 3.047, 23.373], [9.254, 10.466, 18.728], [7.137, 1.299, 22.275], [3.326, 1.299, 23.796], [1.802, 6.49, 18.278], [9.856, 3.735, 15.473], [7.138, 4.799, 22.273], [6.886, 8.438, 20.15], [5.698, 6.537, 19.668], [7.868, 1.373, 18.181], [0.47, 10.047, 21.784], [4.336, 1.183, 19.71], [0.471, 6.549, 21.784], [8.58, 4.801, 23.798], [8.111, 8.579, 18.38], [7.135, 8.3, 22.276], [1.888, 4.796, 22.268], [1.26, 1.357, 19.978], [5.437, 3.011, 19.669], [0.41, 9.928, 19.679], [4.587, 6.37, 17.899], [4.47, 10.048, 23.374], [9.877, 5.642, 17.421], [8.43, 8.395, 16.429], [1.711, 4.745, 20.136], [1.122, 4.625, 16.083], [1.887, 1.298, 22.267], [9.724, 6.549, 23.371], [2.582, 8.044, 16.334], [5.768, 4.797, 23.743], [7.294, 5.136, 16.417], [4.471, 6.547, 23.373], [5.723, 3.047, 21.789], [3.118, 4.864, 18.445], [0.777, 6.538, 15.09], [3.78, 1.796, 13.186], [3.326, 8.298, 23.795], [4.435, 4.857, 19.987], [0.519, 1.299, 23.739], [6.901, 1.321, 20.092], [1.663, 8.261, 20.159], [9.617, 4.874, 19.899], [0.369, 3.211, 19.63], [2.998, 10.048, 21.984], [8.247, 10.049, 21.987], [5.767, 8.298, 23.748], [4.259, 9.721, 17.787], [8.406, 9.822, 14.672], [7.892, 7.852, 13.798], [7.24, 5.426, 13.445], [4.339, 9.247, 15.485], [1.564, 0.415, 14.389], [6.772, 10.108, 18.064], [8.837, 6.426, 15.564], [5.457, 7.016, 14.557], [5.202, 5.301, 15.905], [4.843, 3.282, 14.996], [10.067, 1.245, 14.407], [4.088, 3.135, 18.102], [4.246, 3.081, 11.332], [5.949, 1.642, 13.944], [2.997, 1.197, 17.87], [3.459, 4.305, 12.944], [8.051, 0.503, 12.666], [3.067, 0.554, 15.77], [6.187, 10.278, 14.802]]}, "structure_after_r2SCAN": {"cell_angstrom": [10.5, 10.5, 29.0], "elements": "O O O Si O Si Si Si Si O O O Si O O Si O O Si O Si O O Si O Si O Si O Si O O O O O Si O O Si O Si O O O O O O Si O O O O O O O Si O Si Si Si Si O Si O O O O O Si O O O O Hf O Hf Hf O O O O O O O O O Hf Hf O O O Hf O Hf O O O O Hf O Hf O O O Hf O Hf Hf O O O O Hf Hf Hf O Hf Hf O Hf O O O Hf Hf Hf O O O Hf O Hf O O O O O O O O Hf O O O O Lu O O Dy Lu O Dy O Lu O O O Dy Lu Dy O O O O", "tags": "10100111100101111100001100001000111111010101001000010001111010110101010022122122122221112121112222212211211121221221111211112212122111212111122211111111111111111111", "positions_angstrom": [[2.188, 4.606, 10.302], [8.64, 5.703, 7.481], [2.259, 9.81, 9.172], [5.654, 4.928, 6.671], [6.681, 10.021, 8.78], [6.044, 1.026, 9.117], [7.692, 3.917, 12.791], [1.342, 6.06, 10.061], [1.478, 3.468, 9.314], [6.353, 4.644, 8.117], [8.553, 8.902, 7.362], [7.986, 2.874, 14.017], [1.719, 0.686, 8.462], [6.426, 3.26, 12.062], [7.06, 3.008, 17.726], [7.773, 0.216, 11.056], [4.581, 8.344, 9.781], [7.315, 1.489, 10.095], [2.967, 1.622, 5.892], [2.766, 3.223, 5.581], [8.082, 9.222, 8.86], [2.188, 3.916, 7.95], [7.732, 6.6, 18.183], [9.575, 4.581, 10.665], [8.873, 7.211, 5.333], [7.969, 4.474, 8.327], [9.904, 9.843, 5.321], [2.728, 4.519, 6.535], [9.147, 3.936, 12.056], [0.227, 0.651, 5.862], [0.451, 7.987, 6.703], [4.494, 1.259, 5.399], [4.753, 1.402, 9.97], [8.913, 9.945, 10.059], [8.182, 4.761, 9.877], [3.02, 8.349, 9.305], [1.64, 1.874, 9.591], [6.069, 7.178, 11.736], [8.563, 2.838, 5.94], [8.675, 1.303, 15.83], [8.208, 5.837, 5.91], [6.47, 9.685, 11.254], [2.876, 1.287, 7.487], [3.329, 4.985, 15.975], [8.455, 3.114, 7.553], [5.592, 3.574, 5.805], [10.484, 5.904, 10.936], [9.53, 8.482, 6.149], [0.432, 0.506, 7.478], [6.58, 5.996, 5.862], [1.726, 0.815, 5.2], [2.196, 7.384, 10.364], [4.114, 5.325, 6.796], [0.811, 6.047, 8.489], [7.326, 1.817, 5.524], [1.75, 8.077, 14.76], [1.727, 3.481, 17.532], [9.416, 2.324, 14.758], [6.084, 8.272, 10.524], [1.43, 6.865, 7.237], [3.677, 3.196, 13.963], [1.761, 5.754, 6.086], [6.786, 7.004, 13.201], [10.405, 3.654, 9.615], [8.563, 4.352, 5.254], [0.553, 9.218, 14.745], [5.712, 1.647, 7.638], [7.353, 7.868, 9.534], [5.797, 2.002, 6.067], [2.779, 8.874, 13.702], [2.737, 7.598, 7.867], [9.898, 2.016, 5.558], [8.578, 2.987, 21.63], [10.052, 9.986, 23.015], [1.952, 9.822, 17.817], [10.054, 2.986, 23.015], [2.214, 8.236, 21.912], [4.696, 8.117, 19.464], [0.848, 4.734, 23.382], [3.328, 6.486, 21.627], [2.21, 2.986, 14.629], [6.048, 6.488, 21.433], [8.906, 1.237, 23.443], [3.655, 4.736, 23.441], [8.576, 6.489, 21.631], [7.245, 4.646, 19.725], [8.46, 4.625, 17.962], [3.184, 8.19, 18.038], [0.847, 8.236, 23.385], [9.595, 2.728, 18.173], [6.047, 9.986, 21.434], [5.74, 9.922, 19.27], [10.087, 8.051, 19.11], [0.647, 6.371, 19.274], [0.801, 2.985, 21.427], [6.096, 1.236, 23.39], [3.33, 2.986, 21.626], [8.907, 8.238, 23.444], [4.801, 2.985, 23.017], [9.557, 10.401, 18.428], [7.465, 1.237, 21.919], [3.654, 1.237, 23.44], [2.126, 6.413, 17.928], [10.124, 3.714, 15.154], [7.466, 4.737, 21.917], [7.204, 8.387, 19.803], [6.025, 6.472, 19.32], [8.19, 1.306, 17.862], [0.798, 9.985, 21.428], [4.666, 1.118, 19.36], [0.799, 6.486, 21.428], [8.908, 4.739, 23.442], [8.435, 8.526, 18.077], [7.463, 8.237, 21.92], [2.217, 4.734, 21.912], [1.603, 1.296, 19.611], [5.767, 2.949, 19.318], [0.731, 9.87, 19.334], [4.926, 6.27, 17.553], [4.798, 9.986, 23.018], [10.221, 5.588, 17.076], [8.754, 8.331, 16.127], [2.037, 4.68, 19.791], [1.382, 4.626, 15.809], [2.216, 1.236, 21.911], [10.052, 6.486, 23.014], [2.832, 8.012, 16.006], [6.096, 4.735, 23.387], [7.622, 5.121, 16.106], [4.799, 6.485, 23.017], [6.051, 2.985, 21.433], [3.438, 4.786, 18.123], [1.031, 6.555, 14.739], [3.984, 1.832, 12.945], [3.654, 8.236, 23.439], [4.762, 4.796, 19.655], [0.847, 1.237, 23.382], [7.231, 1.275, 19.745], [1.992, 8.204, 19.802], [9.944, 4.814, 19.545], [0.687, 3.146, 19.29], [3.326, 9.986, 21.628], [8.576, 9.987, 21.631], [6.095, 8.236, 23.392], [4.55, 9.666, 17.456], [8.708, 9.804, 14.474], [8.126, 7.85, 13.505], [7.375, 5.425, 13.307], [4.615, 9.192, 15.201], [1.88, 0.457, 14.06], [7.084, 10.045, 17.723], [9.161, 6.399, 15.242], [5.697, 7.086, 14.407], [5.505, 5.262, 15.636], [5.102, 3.204, 14.805], [10.351, 1.269, 13.985], [4.407, 3.076, 17.766], [4.43, 3.193, 11.213], [6.16, 1.548, 13.742], [3.289, 1.145, 17.56], [3.729, 4.37, 12.856], [8.134, 0.578, 12.548], [3.404, 0.541, 15.443], [6.473, 10.218, 14.612]]}, "notes_on_the_results": {"known_limit": "Where our DFT code holds a lanthanide's 4f shell in the core, it uses pslibrary's PAW files with an added f projector. That projector was set by agreement with VASP, so a repeat in VASP isn't wholly independent. "}, "run_times": ["melt and quench of 2 cells with the learned potential PET-MAD, 64 runs (164 atoms): 3,044 to 5,144 s each on 4 vCPUs (AMD EPYC).", "r²SCAN relaxation in our DFT code, 128 runs (164 atoms): 127 to 1,263 s each on 16 vCPUs (AMD EPYC, Intel Xeon).", "HSE06 single point in our DFT code, 4 runs (164 atoms): 567 to 900 s each on 16 vCPUs (AMD EPYC)."]}